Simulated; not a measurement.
{"formula": "BiSc6Se3S2", "space_group": "C2/m", "property": "Bader charges", "method": {"name": "r²SCAN, with Bader's analysis of the density", "program": "our DFT code", "known_error": "In our tests on over 100 crystals, our DFT code's and VASP's mean charges of an element differed by 0.01 e in the median, and by about 0.3 e at most, in perchlorates, where our DFT code's match a calculation with all the electrons."}, "notes": ["Sites are numbered by element in the order of the structure's list, and are given only where an element's atoms differ by 0.05 e or more.", "A Bader charge is not an oxidation state: in a salt it's usually smaller, and in an alloy it also counts how the atoms share the space.", "Our own script averages the atoms' charges, and gives any maximum of the density on a bond between two like atoms of a non-metal or metalloid to those atoms.", "Electrons between the atoms, as in an electride, count as an atom's unless the density has a maximum there.", "The values leave out spin–orbit coupling."], "values": {"mean_charges_e": {"Bi": -1.51, "Sc": 1.58, "Se": -1.48, "S": -1.76}, "charges_of_unlike_sites_e": {"Se1": -1.53, "Se2": -1.46}, "mean_basin_volumes_Å3": {"Bi": 35.5, "Sc": 11.6, "Se": 30.1, "S": 26.1}}, "structure": {"cell": {"a": 16.896, "b": 3.87, "c": 7.784, "beta": 103.54}, "sites": [["Bi", "2a", 0, 0, 0], ["Sc", "4i", 0.1743, 0, 0.5705], ["Sc", "4i", 0.1763, 0, 0.1209], ["Sc", "4i", 0.4877, 0, 0.7247], ["Se", "2c", 0, 0, 0.5], ["Se", "4i", 0.3375, 0, 0.1658], ["S", "4i", 0.3307, 0, 0.6586]], "relaxed_in": "r²SCAN", "starting_structure": "a calculated one from the Alexandria database"}, "ground_state": {"method": "r²SCAN", "program": "our DFT code", "energy_above_hull_meV_per_atom": 90, "magnetic_order": "none"}, "run_times": {"this_property": ["Our DFT code, r²SCAN single point with Bader charges (12 atoms, 405 k-points): 18 s on 16 vCPUs (AMD EPYC)."]}}